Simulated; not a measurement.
{"formula": "Na3PS4", "space_group": "P-42_1c", "property": "the electronic and static permittivities, Born charges and optical vibrations at Γ", "method": {"name": "the dielectric response, starting from the crystal as relaxed in r²SCAN+rVV10", "program": "our DFT code", "run_in": "r²SCAN+rVV10", "as_run": ["Our DFT code calculated the response to a field by perturbation theory in r²SCAN, and the vibrations at Γ from displacements in r²SCAN+rVV10, for the relaxed crystal."], "by_quantity": ["birefringence: r²SCAN, of the electrons alone, at long wavelengths; in size", "electronic permittivity: r²SCAN", "refractive index: r²SCAN, of the electrons alone, at long wavelengths"], "in_general": "Perturbation theory gives the electronic permittivity and, except in most magnets, the Born charges. Where it can't take the ground state's functional, another stands in. Harmonic vibrations give the ions' part. Against measurements, r²SCAN's electronic permittivity was typically 5% off (HSE06's 2%), at worst 31% high or 66% low, and the top frequency 3%. Across 120 crystals, r²SCAN's static permittivity was typically 4% off below 20, and 21% above. Our DFT code gives the electrons' response and force constants. A repeat uses VASP. Our own scripts take slopes where runs give only forces or Berry phases, impose symmetry and sum rules, find the modes, and apply Gonze and Lee's formulas."}, "notes": ["Our DFT code calculated the response to a field by perturbation theory in r²SCAN, and the vibrations at Γ from displacements in r²SCAN+rVV10, for the relaxed crystal."], "values": {"electronic_permittivity": "3.93 (in r²SCAN)", "static_permittivity": 9.0, "refractive_index": "1.983 (in r²SCAN)", "birefringence": "0.012 (in r²SCAN)", "lowest_optical_vibration_at_Γ_in_cm⁻¹": 32, "highest_vibration_at_Γ_without_the_longitudinal_shift_in_cm⁻¹": 561, "highest_vibration_at_Γ_with_the_longitudinal_shift_in_cm⁻¹": 563}, "structure": {"cell": {"a": 6.87, "c": 7.051}, "sites": [["Na", "2a", 0, 0, 0], ["Na", "4d", 0, 0.5, 0.0795], ["P", "2b", 0, 0, 0.5], ["S", "8e", 0.1527, 0.1926, 0.3334]], "relaxed_in": "r²SCAN+rVV10", "starting_structure": "a measured one from the Crystallography Open Database"}, "notes_on_the_results": {"notes": ["Electronic permittivity ε∞, with the ions held: 3.95 in the plane of a and b and 3.90 along c, with a mean of 3.93. Well below the gap and above the vibrations, the mean gives a refractive index of 1.983, and the birefringence is 0.012, with the lower index for a field along c.", "Born charges in e, as means over directions: Na1 +1.22 (principal values +1.12, +1.12 and +1.43), Na2 +1.15 (principal values +1.04, +1.06 and +1.36), P +2.79, S −1.58 (principal values −2.25, −1.26 and −1.22).", "Static permittivity, with the ions free and the cell held: 9.33 in the plane of a and b and 8.27 along c, with a mean of 8.97. Of the 5.04 that the ions add to the mean, 1.49 comes from the vibration at 84 cm⁻¹ (kinetic energy 71% Na and 24% S), 0.73 from that at 103 cm⁻¹ (84% Na and 12% S) and 0.70 from that at 103 cm⁻¹ (54% S, 35% Na and 11% P). The polar vibrations' mean frequency, weighted by what each adds and taken over inverse squares, is 112 cm⁻¹. That leaves out those under 84 cm⁻¹, which together add only 0.08.", "Optical vibrations at Γ, without the longitudinal shift, run from 32 to 561 cm⁻¹, and number 45. The lowest one's kinetic energy is 66% Na and 33% S, and the highest one's 65% P and 34% S. With the field that a long polar wave brings, the highest frequency in any direction is 563 cm⁻¹."]}, "run_times": {"this_calculation": ["Our DFT code, r²SCAN+rVV10 finite-difference Γ-point phonons with their ground state (16 atoms, 48 k-points): 70 s on 16 vCPUs (Intel Xeon).", "Our DFT code, r²SCAN DFPT permittivity and Born charges with their ground state (16 atoms, 48 k-points, further k-points of its own for the field's response): 15 s on 16 vCPUs (Intel Xeon).", "Together these used 23 vCPU-minutes."]}}